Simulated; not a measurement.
{"formula": "AgTeSe4", "space_group": "P2/c", "property": "band gap", "method": {"name": "HSE06, without phonons or spin–orbit coupling, but for the values that name the coupling", "program": "dft", "known_error": "In our tests HSE06 closed several narrow gaps, of up to 0.3 eV, and an optical one of 0.75 eV. A zero can also be false where the real crystal has a lower symmetry."}, "notes": ["The calculation keeps the crystal's symmetry, so it could miss a gap that needs orbitals or charges to order, or atoms to pair."], "values": {"band_gap_eV": 0.0, "band_gap_with_spin_orbit_eV": 0.0}, "structure": {"cell": {"a": 5.375, "b": 7.66, "c": 8.228, "beta": 106.83}, "sites": [["Ag", "2e", 0, 0.2958, 0.25], ["Te", "2f", 0.5, 0.8135, 0.25], ["Se", "4g", 0.1854, 0.0855, 0.0514], ["Se", "4g", 0.3003, 0.4532, 0.5212]], "relaxed_in": "r²SCAN+rVV10", "starting_structure": "a calculated one from the Alexandria database"}, "ground_state": {"method": "r²SCAN+rVV10", "program": "dft", "energy_above_hull_meV_per_atom": 119, "band_gap_eV": 0.0, "band_gap_with_spin_orbit_eV": 0.0, "magnetic_order": "none"}, "notes_on_the_results": {"notes": ["When HSE06 is made self-consistent with spin–orbit coupling, there is still no gap."]}, "run_times": {"this_property": ["HSE06 single point with band energies (12 atoms, 48 k-points, bands at 11 k-points): 54 s on 16 vCPUs (AMD EPYC).", "HSE06 single point (12 atoms, 48 k-points): 29 s on 16 vCPUs (AMD EPYC).", "r²SCAN+SOC single point with band energies (12 atoms, 90 k-points, with a search for the band edges over many further k-points): 41 s on 16 vCPUs (AMD EPYC).", "HSE06+SOC single point with band energies (12 atoms, 48 k-points, bands at 4 k-points): 8.2 min on 16 vCPUs (AMD EPYC).", "r²SCAN single point (12 atoms, 36 k-points): 12 s on 4 vCPUs (AMD EPYC).", "r²SCAN single point (12 atoms, 280 k-points): 15 s on 16 vCPUs (AMD EPYC).", "r²SCAN single point with band energies (12 atoms, 144 k-points, bands at 220 k-points): 19 s on 16 vCPUs (AMD EPYC).", "Together these used 2.9 vCPU-hours."]}}